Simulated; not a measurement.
{"formula": "RuC4O4F6", "space_group": "P-1", "property": "band gap", "method": {"name": "HSE06, without phonons or spin–orbit coupling", "program": "dft", "known_error": "In our one test on a magnet of a 4d or 5d metal HSE06's gap was about 2 eV wider than the measured one, and in 44 magnetic insulators of 3d metals it missed by 0.7 eV on average."}, "notes": ["An atomic sphere holds only a third to three quarters of a 4d or 5d ion's spin.", "Coordinates of k are in the reciprocal axes of the conventional cell.", "The remaining notes are on the crystal's structure and ground state.", "r²SCAN+rVV10 can choose the wrong magnetic order, or give one to a crystal that really has none."], "caution": "The crystal's structure or ground state is in some doubt; see the notes after the results.", "structure": {"cell": {"a": 5.248, "b": 8.659, "c": 8.179, "alpha": 86.96, "beta": 80.61, "gamma": 85.16}, "sites": [["Ru", "2i", 0.1741, 0.4637, 0.0618], ["C", "2i", 0.0431, 0.2309, 0.8628], ["C", "2i", 0.0551, 0.0721, 0.7843], ["C", "2i", 0.299, 0.6242, 0.7425], ["C", "2i", 0.4776, 0.7018, 0.599], ["O", "2i", 0.0624, 0.6303, 0.7385], ["O", "2i", 0.1377, 0.674, 0.1704], ["O", "2i", 0.2119, 0.2527, 0.9498], ["O", "2i", 0.4101, 0.562, 0.8593], ["F", "2i", 0.1813, 0.9731, 0.2125], ["F", "2i", 0.1711, 0.0815, 0.626], ["F", "2i", 0.1913, 0.9631, 0.864], ["F", "2i", 0.348, 0.7602, 0.4811], ["F", "2i", 0.3319, 0.4007, 0.4682], ["F", "2i", 0.4118, 0.1855, 0.3403]], "relaxed_in": "r²SCAN+rVV10", "starting_structure": "a measured one from the Crystallography Open Database"}, "values": {"band_gap_eV": 2.11, "gap_type": "direct", "valence_top_at": "zone-boundary point k = (0, 0.5, 0)", "conduction_bottom_at": "zone-boundary point k = (0, 0.5, 0)", "least_direct_gap_eV": 2.11, "sizes_of_the_largest_moments_within_atomic_spheres_μB": {"Ru": 0.76}}, "ground_state": {"method": "r²SCAN+rVV10", "program": "dft", "energy_above_hull_meV_per_atom": 134, "band_gap_eV": 0.81, "magnetic_order": "ferromagnetic", "kind_of_order_is_decided_in_this_method": false}, "notes_on_the_results": {"notes": ["Both edges belong to the minority spin.", "The conduction bands are as low at the zone-boundary point k = (0, 0.5, 0.5), to within 0.01 eV.", "The remaining notes are on the crystal's structure and ground state.", "The crystal's relaxation moved far from the starting structure.", "Its volume ends 9% smaller and its cell's c ends 10% shorter than in the measured structure from which it began. The calculation leaves out thermal and zero-point expansion.", "The magnetic order is undecided, since the lowest states are too close to rank with confidence.", "The ground state leaves out spin–orbit coupling, which is strong on Ru, and can change or remove the moments, and with them the order and any gap."]}, "run_times": {"this_property": ["HSE06 single point with band energies (30 atoms, 24 k-points, bands at 3 k-points, spin-polarised): 76 s on 16 vCPUs (AMD EPYC)."]}}